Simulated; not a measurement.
{"formula": "CoNi2ZnN", "space_group": "P4/mmm", "property": "phonon-limited electrical resistivity", "method": {"name": "Harmonic phonons and their coupling to each spin's electrons by linear response in PBEsol, without spin–orbit coupling, and then the Boltzmann equation with the spins held in the ground state's order, whose result our own script scales to the converged plasma energies", "program": "dft", "known_error": "It leaves out magnons and disorder of the spins, and in our tests it gave 0.24 to 0.79 times the measured resistivities of seven magnets that are ordered at 300 K, and Fe's current a polarisation of 21%, against 77% measured in a film (arXiv:2412.20531)."}, "notes": ["The mesh of phonons stands for a supercell 11 Å wide.", "The resistivity that is given without an axis is the inverse of the conductivity's mean over directions, any mean free path is a mean too, and each plasma energy a root mean square.", "Magnons and disorder of the spins are left out. They add to the resistivity and mix the two spins' currents, the more so the nearer the ordering temperature is, which isn't calculated here.", "A magnet's phonons are interpolated plainly, with no correction from the mesh for the Fermi surface, which can put λ a fifth or more off.", "These numbers are for spins that are held in order, which can itself make directions differ. If the real crystal orders only below 300 K, or not at all, then at 300 K its current isn't polarised, and any disordered moments may scatter more than the phonons do.", "It's in PBEsol since we don't run r²SCAN's linear response on magnets.", "The remaining notes are on the crystal's structure and ground state.", "r²SCAN can give a metal moments that are too large, or that the real one lacks, and can choose the wrong order."], "caution": "Some of these results are doubtful; see the notes after them.", "values": {"resistivity_300K_microohm_cm": 47, "resistivity_by_axis_300K_microohm_cm": {"a": 60, "c": 33}, "current_weighted_mean_free_path_300K_nm": 5.3, "currents_spin_polarisation_towards_the_majority_percent": 35, "largest_size_of_that_polarisation_along_any_direction_percent": 61, "carriers_by_spin": {"majority": {"plasma_energy_eV": 2.6, "states_at_fermi_level_per_eV_per_atom": 0.21, "electron_phonon_coupling_lambda": 0.69, "transport_electron_phonon_coupling": 0.57}, "minority": {"plasma_energy_eV": 1.9, "states_at_fermi_level_per_eV_per_atom": 0.45, "electron_phonon_coupling_lambda": 0.81, "transport_electron_phonon_coupling": 0.6}}}, "structure": {"cell": {"a": 3.753, "c": 3.681}, "sites": [["Co", "1a", 0, 0, 0], ["Ni", "2e", 0, 0.5, 0.5], ["Zn", "1c", 0.5, 0.5, 0], ["N", "1b", 0, 0, 0.5]], "relaxed_in": "r²SCAN", "starting_structure": "a calculated one from the Alexandria database"}, "ground_state": {"method": "r²SCAN", "program": "dft", "energy_above_hull_meV_per_atom": 0, "magnetic_order": "ferromagnetic"}, "notes_on_the_results": {"notes": ["The values aren't for the structure given, but for the one to which it relaxes again in PBEsol, where its volume is 2.0% smaller. The moments within its atoms' spheres are 34% below the ground state's, and its net moment is 1.20 μB per formula unit, against the ground state's 1.76.", "The current is shared between the spins by Ziman's formula, as if only phonons scattered, and no collision flipped a spin. Its polarisation is then +35% in the mean over directions, and runs from +6% to +61% with the direction.", "Any mean free path isn't scaled to the converged plasma energies, and its convergence wasn't checked. With an eighth of the points on the mesh for the Fermi surface, the resistivity differs by up to 3%. For any spin that carries much of the current, the full mesh's density of states is within 3% of the converged one. The phonons' own mesh wasn't refined. At q = (0.5, 0, 0), q = (0.5, 0, 0.5), q = (0.5, 0.5, 0) and q = (0.5, 0.5, 0.5) in the reciprocal axes of the cell that is given, where a distortion would double the primitive cell, the phonons are merely interpolated, so an instability there could be missed."]}, "run_times": {"this_property": ["PBEsol single point, 2 runs (5 atoms, spin-polarised): 5 s (180 k-points) and 14 s (1,694 k-points) on 4 vCPUs (Intel Xeon).", "PBEsol relaxation (5 atoms, 686 k-points, spin-polarised, 6 steps): 22 s on 4 vCPUs (Intel Xeon).", "PBEsol DFPT electron–phonon coupling with its ground state and Boltzmann resistivity (5 atoms, 972 k-points, 36-point q-mesh, 18,432-point fine k- and q-mesh, spin-polarised): 20 min on 60 vCPUs (Intel Xeon).", "Together these used 20 vCPU-hours."]}}